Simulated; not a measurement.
{"formula": "Y2Fe6Ge3", "space_group": "P-62m", "property": "electric field gradients and quadrupole couplings", "method": {"name": "r²SCAN", "program": "dft", "known_error": "In our tests on 74 crystals, none a known magnet or with a U, 83 quadrupole couplings lay typically 10% from the measured ones, but small ones can be far off, and in four salts with nearly degenerate d orbitals Fe's Mössbauer splittings were mostly 1.6 to 3 times too large."}, "notes": ["The gradients are for atoms at rest. Vzz is the tensor's principal value of largest size. A coupling is the size of eQVzz/h, for the isotope's tabulated quadrupole moment Q (Stone, IAEA, INDC(NDS)-0833, 2021). A site's number counts its element's sites in the structure's order.", "The remaining notes are on the crystal's structure and ground state.", "r²SCAN puts the magnetic metals Cr, Fe and Co too low in energy beside many of their compounds, so one that has been made can seem unstable, most of all where that element is among its competing phases.", "r²SCAN can give a metal moments that are too large, or that the real one lacks, and can choose the wrong order."], "caution": "Some of these results are doubtful; see the notes after them.", "structure": {"cell": {"a": 7.138, "c": 4.03}, "sites": [["Y", "2c", "1/3", "2/3", 0], ["Fe", "3f", 0.1898, 0, 0], ["Fe", "3g", 0.7597, 0, 0.5], ["Ge", "3g", 0.3997, 0, 0.5]], "relaxed_in": "r²SCAN", "starting_structure": "a calculated one from the Alexandria database"}, "values": {"sites": {"Y": {"Vzz_1e21_V_per_m2": -1.18, "asymmetry": 0.9}, "Fe1": {"Vzz_1e21_V_per_m2": -2.14, "asymmetry": 0.54}, "Fe2": {"Vzz_1e21_V_per_m2": 5.14, "asymmetry": 0.09}, "Ge": {"Vzz_1e21_V_per_m2": 2.36, "asymmetry": 0.34, "isotope": "73Ge", "quadrupole_coupling_size_MHz": 11.2, "highest_NQR_line_MHz": 1.85}}}, "ground_state": {"method": "r²SCAN", "program": "dft", "energy_above_hull_meV_per_atom": 111, "magnetic_order": "antiferromagnetic"}, "notes_on_the_results": {"notes": ["By Löwdin's projections, Ge's p orbital along the axis of Vzz holds 1.09 electrons, and the two across it 1.15 each on average. These counts move charge from anions to cations, so they compare only between sites with like neighbours, and to about 0.03 electron. In our tests an imbalance of under 0.2 electron followed the gradient poorly.", "At Y, Fe1 and Fe2, a coarser mesh of k-points may change the gradient by up to a quarter, or by 0.04 × 10²¹ V/m² where it is small.", "The gradients are those of the magnetic state, whose order, uneven filling of the orbitals or slight distortion can give a site a gradient or an asymmetry that the structure's symmetry forbids. Where it makes a site's atoms differ, the largest is given. Vzz runs from −1.40 to +2.36 at Ge, from −2.14 to +1.50 at Fe1 and from +3.43 to +5.14 at Fe2. An NQR line leaves out the hyperfine field of that order, which would split it.", "Where the asymmetry is near 1, Vzz's sign and axis say little.", "The remaining notes are on the crystal's structure and ground state.", "In its magnetic order, a distortion strains the crystal by up to 0.5% and shifts atoms by up to 0.08 Å, which is averaged out in the structure that is given."]}, "run_times": {"this_property": ["r²SCAN single point with electric field gradients, 2 runs (22 atoms, spin-polarised): 3.2 min (270 k-points) and 5.5 min (546 k-points) on 16 vCPUs (Intel Xeon).", "r²SCAN single point (22 atoms, 270 k-points, spin-polarised): 3.1 min on 16 vCPUs (Intel Xeon).", "Together these used 3.2 vCPU-hours."]}}